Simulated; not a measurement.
{"formula": "AgAuTeSe3", "space_group": "P2_1/m", "property": "electric field gradients and quadrupole couplings", "method": {"name": "r²SCAN+rVV10", "program": "dft", "known_error": "These runs use's own PAW data, which differ from the ground state's."}, "notes": ["The gradients are for atoms at rest. Vzz is the tensor's principal value of largest size. A coupling is the size of eQVzz/h, for the isotope's tabulated quadrupole moment Q (Stone, IAEA, INDC(NDS)-0833, 2021). A site's number counts its element's sites in the structure's order.", "Spin–orbit coupling is left out, which can move the gradients at and beside Au and Te. In our tests it moved some heavy elements' by next to nothing, and Bi's in Bi₂Se₃ by over half.", "The remaining notes are on the crystal's structure and ground state.", "r²SCAN+rVV10 puts Cu's and Ag's filled d levels too high, so such a compound's gap is typically 0.6 to 1.1 eV too narrow, and can close."], "caution": "Some of these results are doubtful; see the notes after them.", "values": {"sites": {"Ag": {"Vzz_1e21_V_per_m2": -9.25, "asymmetry": 0.17}, "Au": {"Vzz_1e21_V_per_m2": 21.6, "asymmetry": 0.04, "Vzz_axis": "at 88° to its shortest bond (to Se)", "isotope": "197Au", "quadrupole_coupling_size_MHz": 286, "highest_NQR_line_MHz": 143}, "Te": {"Vzz_1e21_V_per_m2": -37.5, "asymmetry": 0.4}, "Se1": {"Vzz_1e21_V_per_m2": -44.8, "asymmetry": 0.4}, "Se2": {"Vzz_1e21_V_per_m2": -41.5, "asymmetry": 0.99}}}, "structure": {"cell": {"a": 4.437, "b": 7.856, "c": 8.646, "beta": 96.69}, "sites": [["Ag", "2e", 0.4893, 0.25, 0.6482], ["Au", "2a", 0, 0, 0], ["Te", "2e", 0.3828, 0.25, 0.9502], ["Se", "2e", 0.3977, 0.25, 0.35], ["Se", "4f", 0.0628, 0.0102, 0.2923]], "relaxed_in": "r²SCAN+rVV10", "starting_structure": "a calculated one, made by putting other elements into a structure from the Materials Project or the Crystallography Open Database and relaxing it with the learned potential PET-OMat"}, "ground_state": {"method": "r²SCAN+rVV10", "program": "dft", "energy_above_hull_meV_per_atom": 36, "magnetic_order": "none"}, "notes_on_the_results": {"notes": ["Among the atoms of Au, Vzz lies along 2 different directions.", "By Löwdin's projections in the DFT code, Au's d orbitals hold 9.52 electrons, and dxy + dx²−y² − (dxz + dyz)/2 − dz² is −0.30, with z along the axis of Vzz. These counts move charge from anions to cations, so they compare only between sites with like neighbours, and to about 0.03 electron. A positive imbalance makes Vzz more positive, but uneven p orbitals, which aren't counted, often outweigh it.", "The gradient at Au is less sure than the known error says. Those of linear gold(I) were 11 to 38% too small, and those of square-planar gold(III) up to 1.9 mm/s off, most of all where the measured one is near zero.", "At Ag, Te, Se1 and Se2, a coarser mesh of k-points may change the gradient by up to a quarter, or by 0.04 × 10²¹ V/m² where it is small.", "Where the asymmetry is near 1, Vzz's sign and axis say little."]}, "run_times": {"this_property": ["r²SCAN+rVV10 single point with electric field gradients (12 atoms, 686 k-points): 63 s on 16 vCPUs (Intel Xeon).", "r²SCAN+rVV10 single point with electric field gradients on a coarser k-mesh as a check (12 atoms, 300 k-points): 1.9 min on 4 vCPUs (Intel Xeon).", "r²SCAN+rVV10 single point (12 atoms, 300 k-points): 31 s on 16 vCPUs (AMD EPYC).", "Together these used 33 vCPU-minutes."]}}